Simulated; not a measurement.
{"property": "hyperfine couplings of a paramagnetic defect, as ESR and ENDOR would see them", "host": "4H-SiC", "formula": "SiC", "defect": "Cl on a site of C next to Ga on a site of Si", "symbol": "Cl_C–Ga_Si", "charge": 1, "spin_S": "1/2", "lies_on": "the hexagonal site of C and the hexagonal site of Si", "method": "Every coupling is calculated by DFT, and not measured, in the plane-wave PAW program VASP 6.6.1 (a patched build), with the tensors as in Szász, Hornos, Marsman and Gali (Phys. Rev. B 88, 075202). Each is under its method's name: the screened hybrid HSE06; DD-PBE0, an unscreened hybrid with a share of 1/ε∞ = 0.151 of exact exchange (with ε∞ from r²SCAN in our DFT code); the meta-GGA r²SCAN; or the GGA PBEsol. With less exact exchange a trapped carrier tends to spread further. The cell has 160 sites, on r²SCAN's lattice from our DFT code, with the Γ point alone, a cutoff of 405 eV and the PAW files C, Cl_GW, Ga_d_GW and Si_GW. The starting structure and the spin came from an earlier search over sites, shapes and spins, in r²SCAN and HSE06 in our DFT code. HSE06 relaxed it at that spin, aiming at forces under 0.05 eV/Å. Each method was then made self-consistent at that one structure and spin, from HSE06's orbitals. To show the one k-point's error, which is probably smaller in the hybrids, PBEsol was also run on a 2×2×2 Monkhorst–Pack mesh. The contact term includes VASP's perturbative term for the core's polarisation at C, which VASP finds with a GGA's potential in every method. It leaves out the frozen core's polarisation at Cl, Ga and Si. The calculation is scalar-relativistic, with no spin–orbit coupling, and so has no g shift and no orbital term. It has no vibrations either. Nuclear spins, moments and abundances are from EasySpin's table, after Stone (IAEA INDC(NDS)-0658 and 0650).", "lab_check": "For nuclei other than transition-metal guests' own, the method passed its check against 73 measured couplings of 45 centres: HSE06's median error in a coupling's size was 7%, with 65 within 30%. DD-PBE0's was 7%, r²SCAN's 10% and PBEsol's 19%. HSE06's median error in 16 measured quadrupole couplings' sizes was 8%, and 58 of 71 centres had the point group of their source's model. Signs weren't checked, and many of the measured values were read from abstracts or from others' tables. Another 8 measured centres have no finished calculation.", "known_error": "In tests in HSE06 on a few centres, the largest coupling of the atom with the most spin changed by up to 7% in a cell twice as large (5 centres, in SiC, AlN, Si₃N₄ and HfO₂), by up to 3% with a higher cutoff and finer grids (9 centres), and by under 1% when relaxed further (10). In the first two of those tests, weaker couplings changed by up to 11% and 6%. All of those were at the Γ point. For five more centres in smaller cells of InGaZnO₄, In₂O₃ and ZnO, three of them at a mean-value point, the higher cutoff and finer grids changed none by over 4%. In narrower gaps the spin reaches further, and the errors are larger: for Se⁺ in Si, in PBEsol, 512 sites on a mesh changed the nearest Si's coupling by about 20%, and a weaker one by over a factor of two. Each PAW file was tested on a few small radicals or free ions, against all-electron X2C in PySCF in the same functional, with the coupling's operator by our own code. Each isotope below has VASP's error in a for the worst test with s-like spin, and for the worst with pure p or d spin, whose a comes from polarisation alone, where there was such a test. Those errors are percentages of the all-electron HSE06 value, and a positive one lies on the side away from zero. With p or d spin, much of r²SCAN's and PBEsol's difference from HSE06 in a is this error in the core's treatment, so b and the atoms' spins compare the functionals more fairly. The field gradients weren't tested in that way. Quadrupole couplings of B, Zn, Ga, Ge and In may be somewhat off. Searching 61 defects again, with three times the random moves, found a lower state at 7 of their 183 stable charges (4%).", "definitions": "Couplings are for H = S·A·I, with the state's whole spin S, and include the sign of the isotope's magnetic moment. The isotropic part a is the contact term. The axial part b is half of the dipolar principal value of largest size, so an axial tensor has a + 2b along its axis and a − b across it. At g = 2, 28.0 MHz splits a line by 1 mT. Vzz is the electric field gradient's principal value of largest size, and η is |Vxx − Vyy|/|Vzz|. In the methods other than HSE06, b and Vzz are from the principal values whose axes lie nearest to HSE06's. An atom's spin is the net spin, in electrons, of all the space that is nearer to it than to any other atom, so a vacancy's is shared among its neighbours. The parts by angular momentum are those within its PAW sphere, which misses much of a diffuse orbital and can take in some of a neighbour's. Places are in Å from the defect's middle. They and the axes are in the Cartesian frame of the primitive cell below. A small v is a vacancy.", "structure_in_HSE06": {"in_words": "One Ga lies 0.38 Å from a 4-fold site of Si, with 3 C at 1.93 Å and 1 Cl at 2.36 Å. One Cl lies on a 4-fold site of C, with 3 Si at 2.22 to 2.47 Å and 1 Ga at 2.36 Å. Those two atoms are 2.36 Å apart.", "atoms_as_element_x_y_z_spin": ["Ga 0.00 0.00 -1.18 0.00", "Cl 0.00 0.00 1.18 0.02", "C 0.00 -1.90 -1.48 0.00", "C -1.65 0.95 -1.48 0.00", "C 1.65 0.96 -1.48 0.00", "Si -1.83 1.06 1.84 0.02", "Si 1.83 1.06 1.84 0.02", "Si 0.00 -2.35 1.93 0.32"]}, "spin_on_all_atoms_by_element": {"HSE06": {"C": 0.28, "Cl": 0.02, "Ga": 0.0, "Si": 0.69}, "DD-PBE0": {"C": 0.29, "Cl": 0.02, "Ga": 0.0, "Si": 0.69}, "r²SCAN": {"C": 0.28, "Cl": 0.02, "Ga": 0.0, "Si": 0.69}, "PBEsol": {"C": 0.3, "Cl": 0.02, "Ga": 0.0, "Si": 0.67}, "PBEsol on the mesh": {"C": 0.31, "Cl": 0.02, "Ga": 0.0, "Si": 0.67}}, "isotopes": {"³⁵Cl": {"I": "3/2", "γ/2π_MHz/T": 4.177, "Q_barn": -0.0817, "natural_abundance_percent": 75.78, "tests_on_radicals": {"with s-like spin": {"all_electron_a_in_HSE06_MHz": 75.1, "VASP's_error_percent": {"HSE06": 2, "r²SCAN": -10, "PBEsol": 9}}, "with pure p spin": {"all_electron_a_in_HSE06_MHz": -17.0, "VASP's_error_percent": {"HSE06": -28, "r²SCAN": 82, "PBEsol": -97}}, "VASP's_error_in_b_in_HSE06_percent": 0}}, "⁶⁹Ga": {"I": "3/2", "γ/2π_MHz/T": 10.248, "Q_barn": 0.171, "natural_abundance_percent": 60.108, "tests_on_radicals": {"with s-like spin": {"all_electron_a_in_HSE06_MHz": 1783, "VASP's_error_percent": {"HSE06": -1, "r²SCAN": -3, "PBEsol": 0}}, "with pure p spin": {"all_electron_a_in_HSE06_MHz": -310, "VASP's_error_percent": {"HSE06": 22, "r²SCAN": 31, "PBEsol": 5}}, "VASP's_error_in_b_in_HSE06_percent": -2}}, "²⁹Si": {"I": "1/2", "γ/2π_MHz/T": -8.465, "natural_abundance_percent": 4.6832, "tests_on_radicals": {"with s-like spin": {"all_electron_a_in_HSE06_MHz": -416, "VASP's_error_percent": {"HSE06": 1, "r²SCAN": -5, "PBEsol": 2}}, "with pure p spin": {"all_electron_a_in_HSE06_MHz": -145, "VASP's_error_percent": {"HSE06": 3, "r²SCAN": -15, "PBEsol": 8}}, "VASP's_error_in_b_in_HSE06_percent": -1}}, "¹³C": {"I": "1/2", "γ/2π_MHz/T": 10.708, "natural_abundance_percent": 1.07, "tests_on_radicals": {"with s-like spin": {"all_electron_a_in_HSE06_MHz": 288, "VASP's_error_percent": {"HSE06": 1, "r²SCAN": 9, "PBEsol": 5}}, "with pure p spin": {"all_electron_a_in_HSE06_MHz": 83.2, "VASP's_error_percent": {"HSE06": 5, "r²SCAN": 40, "PBEsol": 19}}, "VASP's_error_in_b_in_HSE06_percent": 3}}}, "about_the_shells": "No symmetry was imposed on the runs. The approximate point group has those of the crystal's operations that keep the nearby atoms within 0.07 Å (0.2 Å in a flexible network, if its bonds match), and the main spins and their couplings within 15%, in HSE06 or on a mesh if one was run. Spins and tensors are averaged over it, since the supercell and its k-point often have less symmetry than the defect. Where they split like nuclei by more than that, the group found is too low. A shell is the nuclei of one element that lie about as far from the defect's middle and whose principal values match within about 5% of the largest, by symmetry or by chance. Its values are their mean, and its place, neighbours and axis are those of one of them. Only the defect's own atoms, those with the most spin and the most strongly coupled are given, and none that lies nearly as close to the defect's image in the next cell. The values are for one frozen structure, whose spin can be gathered on fewer atoms than ESR finds. A real centre that hops or tunnels between like distortions shows their average, and one on another of the host's sites may differ.", "approximate_point_group": "Cs", "shells": [{"nucleus": "³⁵Cl", "count": 1, "role": "the defect's own", "place_Å": "0.00 0.00 1.18", "from_the_nearest_atom_with_the_most_spin_Å": 2.47, "neighbours": "3 Si at 2.22 to 2.47 Å and 1 Ga at 2.36 Å", "spin_on_each_atom": {"HSE06": 0.021, "DD-PBE0": 0.021, "r²SCAN": 0.02, "PBEsol": 0.022, "PBEsol on the mesh": 0.021}, "spin_in_its_sphere_in_HSE06": {"s": 0.007, "p": 0.005, "d": 0.003}, "isotropic_a_MHz": {"HSE06": 65.1, "DD-PBE0": 68.4, "r²SCAN": 62.3, "PBEsol": 76.2, "PBEsol on the mesh": 70.4}, "axial_b_MHz": {"HSE06": 1.82, "DD-PBE0": 1.83, "r²SCAN": 1.78, "PBEsol": 1.79, "PBEsol on the mesh": 1.71}, "principal_values_in_HSE06_MHz": [68.8, 63.5, 63.1], "axis_of_b_in_HSE06": "0.00 -0.49 0.87", "quadrupole_coupling_eQVzz/h_MHz": {"HSE06": 13.3, "DD-PBE0": 13.1, "r²SCAN": 13.0, "PBEsol": 12.1, "PBEsol on the mesh": 12.5}, "η_in_HSE06": 0.99}, {"nucleus": "⁶⁹Ga", "count": 1, "role": "the defect's own", "caution": "Some of these results are doubtful; see the notes after them.", "place_Å": "0.00 0.00 -1.18", "from_the_nearest_atom_with_the_most_spin_Å": 3.9, "neighbours": "3 C at 1.93 Å and 1 Cl at 2.36 Å", "spin_on_each_atom": {"HSE06": 0.0, "DD-PBE0": 0.0, "r²SCAN": 0.0, "PBEsol": 0.001, "PBEsol on the mesh": 0.0}, "isotropic_a_MHz": {"HSE06": 4.71, "DD-PBE0": 5.7, "r²SCAN": 5.45, "PBEsol": 8.91, "PBEsol on the mesh": 3.97}, "axial_b_MHz": {"HSE06": 0.13, "DD-PBE0": 0.13, "r²SCAN": 0.13, "PBEsol": 0.14, "PBEsol on the mesh": 0.1}, "principal_values_in_HSE06_MHz": [4.96, 4.65, 4.5], "axis_of_b_in_HSE06": "0.00 0.84 -0.55", "quadrupole_coupling_eQVzz/h_MHz": {"HSE06": 106, "DD-PBE0": 105, "r²SCAN": 105, "PBEsol": 102, "PBEsol on the mesh": 101}, "η_in_HSE06": 0.03, "notes_on_the_results": {"caution": ["Between the one k-point and the mesh, PBEsol differs by over a third in this shell's largest hyperfine coupling, so every method is rough there."]}}, {"nucleus": "²⁹Si", "count": 1, "role": "the one with the most spin in HSE06", "place_Å": "0.00 -2.35 1.93", "neighbours": "3 C at 1.83 Å, 1 Cl at 2.47 Å and 3 Si at 2.62 to 2.63 Å", "spin_on_each_atom": {"HSE06": 0.317, "DD-PBE0": 0.299, "r²SCAN": 0.316, "PBEsol": 0.248, "PBEsol on the mesh": 0.253}, "spin_in_its_sphere_in_HSE06": {"s": 0.015, "p": 0.135, "d": 0.014}, "isotropic_a_MHz": {"HSE06": -114, "DD-PBE0": -102, "r²SCAN": -131, "PBEsol": -84.0, "PBEsol on the mesh": -89.6}, "axial_b_MHz": {"HSE06": -46.1, "DD-PBE0": -43.9, "r²SCAN": -44.9, "PBEsol": -37.1, "PBEsol on the mesh": -37.6}, "principal_values_in_HSE06_MHz": [-206, -67.6, -67.5], "axis_of_b_in_HSE06": "0.00 0.94 -0.33"}, {"nucleus": "¹³C", "count": 1, "place_Å": "0.00 -1.77 3.67", "from_the_nearest_atom_with_the_most_spin_Å": 1.83, "neighbours": "4 Si at 1.83 to 1.91 Å", "spin_on_each_atom": {"HSE06": 0.029, "DD-PBE0": 0.028, "r²SCAN": 0.027, "PBEsol": 0.027, "PBEsol on the mesh": 0.028}, "spin_in_its_sphere_in_HSE06": {"s": 0.004, "p": 0.003}, "isotropic_a_MHz": {"HSE06": 27.4, "DD-PBE0": 26.7, "r²SCAN": 30.6, "PBEsol": 23.8}, "core's_part_of_a_in_HSE06_MHz": 0.18, "axial_b_MHz": {"HSE06": 1.64, "DD-PBE0": 1.55, "r²SCAN": 1.66, "PBEsol": 1.37, "PBEsol on the mesh": 1.45}, "principal_values_in_HSE06_MHz": [30.7, 25.9, 25.7], "axis_of_b_in_HSE06": "0.00 0.96 0.28"}, {"nucleus": "²⁹Si", "count": 2, "place_Å": "-1.54 -4.48 1.73", "from_the_nearest_atom_with_the_most_spin_Å": 2.63, "neighbours": "4 C at 1.88 to 1.90 Å and 1 Si at 2.63 Å", "spin_on_each_atom": {"HSE06": 0.052, "DD-PBE0": 0.05, "r²SCAN": 0.05, "PBEsol": 0.044, "PBEsol on the mesh": 0.044}, "spin_in_its_sphere_in_HSE06": {"s": 0.003, "p": 0.002, "d": 0.013}, "isotropic_a_MHz": {"PBEsol": -30.3, "PBEsol on the mesh": -22.7}, "axial_b_MHz": {"HSE06": -1.07, "DD-PBE0": -1.08, "r²SCAN": -0.95, "PBEsol": -1.1, "PBEsol on the mesh": -1.1}, "principal_values_in_HSE06_MHz": [-29.9, -26.8, -26.6], "axis_of_b_in_HSE06": "0.88 0.12 0.47"}, {"nucleus": "²⁹Si", "count": 2, "place_Å": "3.09 -1.78 1.72", "from_the_nearest_atom_with_the_most_spin_Å": 3.15, "neighbours": "4 C at 1.87 to 1.90 Å", "spin_on_each_atom": {"HSE06": 0.014, "DD-PBE0": 0.014, "r²SCAN": 0.014, "PBEsol": 0.015, "PBEsol on the mesh": 0.014}, "spin_in_its_sphere_in_HSE06": {"s": 0.003, "p": 0.004, "d": 0.001}, "isotropic_a_MHz": {"PBEsol": -27.0, "PBEsol on the mesh": -18.8}, "axial_b_MHz": {"HSE06": -1.43, "DD-PBE0": -1.45, "r²SCAN": -1.55, "PBEsol": -1.41, "PBEsol on the mesh": -1.37}, "principal_values_in_HSE06_MHz": [-25.4, -21.3, -21.1], "axis_of_b_in_HSE06": "0.46 0.04 0.89"}, {"nucleus": "¹³C", "count": 1, "place_Å": "0.00 -3.56 6.15", "from_the_nearest_atom_with_the_most_spin_Å": 4.39, "neighbours": "4 Si at 1.88 to 1.90 Å", "spin_on_each_atom": {"HSE06": 0.017, "DD-PBE0": 0.016, "r²SCAN": 0.017, "PBEsol": 0.016, "PBEsol on the mesh": 0.015}, "spin_in_its_sphere_in_HSE06": {"s": 0.003, "p": 0.009}, "isotropic_a_MHz": {"HSE06": 19.9, "DD-PBE0": 19.1, "r²SCAN": 20.1, "PBEsol": 16.8, "PBEsol on the mesh": 19.7}, "core's_part_of_a_in_HSE06_MHz": -1.42, "axial_b_MHz": {"HSE06": 1.75, "DD-PBE0": 1.73, "r²SCAN": 1.75, "PBEsol": 1.64, "PBEsol on the mesh": 1.5}, "principal_values_in_HSE06_MHz": [23.4, 18.2, 18.2], "axis_of_b_in_HSE06": "0.00 -0.09 1.00"}, {"nucleus": "²⁹Si", "count": 1, "place_Å": "0.00 -3.59 4.25", "from_the_nearest_atom_with_the_most_spin_Å": 2.63, "neighbours": "4 C at 1.89 to 1.91 Å and 1 Si at 2.63 Å", "spin_on_each_atom": {"HSE06": 0.052, "DD-PBE0": 0.05, "r²SCAN": 0.05, "PBEsol": 0.044, "PBEsol on the mesh": 0.046}, "spin_in_its_sphere_in_HSE06": {"p": 0.001, "d": 0.015}, "isotropic_a_MHz": {"PBEsol": 2.8, "PBEsol on the mesh": -2.62}, "axial_b_MHz": {"HSE06": -1.29, "DD-PBE0": -1.32, "r²SCAN": -1.18, "PBEsol": -1.34, "PBEsol on the mesh": -1.31}, "principal_values_in_HSE06_MHz": [5.82, 5.79, 1.94], "axis_of_b_in_HSE06": "0.00 0.10 0.99"}], "agreement_between_methods": {"about": "Each is against HSE06. The overlap is 1 − Σ|s − s′|/Σ(|s| + |s′|) over all atoms, and is 1 where their spins are the same. The counts and the mean are over the shells above that have a principal value of 5 MHz or more in HSE06, and the mean is of the changes' sizes, in the principal value whose axis lies nearest to that of HSE06's largest.", "DD-PBE0": {"overlap_of_the_atoms'_spins": 0.97, "shells_with_the_same_sign_of_a": "7 of 7", "same_strongest_shell": true, "mean_change_in_the_largest_principal_value_percent": 4}, "r²SCAN": {"overlap_of_the_atoms'_spins": 0.98, "shells_with_the_same_sign_of_a": "7 of 7", "same_strongest_shell": true, "mean_change_in_the_largest_principal_value_percent": 12}, "PBEsol": {"overlap_of_the_atoms'_spins": 0.89, "shells_with_the_same_sign_of_a": "7 of 7", "same_strongest_shell": true, "mean_change_in_the_largest_principal_value_percent": 17}}, "host_crystal": {"space_group": "P6_3mc", "primitive_cell_Å": ["3.0779 0.0000 0.0000", "-1.5390 2.6655 0.0000", "0.0000 0.0000 10.0772"], "supercell_matrix": [[0, 4, 0], [2, -1, -1], [-5, -2, 0]], "nearest_image_Å": 12.3}, "run_times": ["a rough start in PBEsol or PBEsol+U, an HSE06 relaxation, and the couplings in HSE06 and then in the three other methods, and in PBEsol on a mesh, in VASP (160 atoms): 4,189 s on 16 vCPUs (AMD EPYC)."]}